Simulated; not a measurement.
{"formula": "BaLa2S4", "space_group": "Pnma", "property": "phonon spectrum", "method": {"name": "harmonic phonons by finite displacements in r²SCAN+rVV10", "program": "The DFT code for the forces and phonopy 4.13 for the interpolation, with our own scripts for the force constants and sums", "known_error": "In our tests of r²SCAN on insulators without moments, the highest optical frequency at Γ, without any longitudinal shift, was typically 1.3% from the measured one (91 crystals) and the entropy at 298 K 1.2% (62), with nine in ten within about 6 and 4%, but one soft polar mode was 30% too low."}, "notes": ["The force constants are from frozen waves at 8 distinct wavevectors, on a superlattice that is at least 8 Å across.", "The LO–TO splitting is from Born charges and ε∞ found by perturbation theory with r²SCAN.", "The optical frequencies at Γ are without the shift of the longitudinal modes.", "On a superlattice under 10 Å across the displacements may be off by 5% or more, since it has few of the long waves on which they rest.", "The sums over the modes are given whether or not the crystal survives to each temperature, and leave out anharmonicity and thermal expansion.", "An instability between the calculated wavevectors could be missed, as could a weak one to a uniform strain.", "The Debye temperature is that of a Debye spectrum with the same mean frequency, and can lie far from the usual one, which rests on the sound waves.", "The dispersion's lines are in the reciprocal axes of the conventional cell, and run from Γ up to the wave that doubles the primitive cell. A point with * is interpolated, which is least sure for the lowest branches, and can make a real mode imaginary. At ζ = 0 the longitudinal modes have their shift for that direction. On a superlattice under 10 Å across, a low mode with * can be off by half or more, as one was in our test of HfVGe.", "Wavevectors q are in the reciprocal axes of the conventional cell.", "The remaining notes are on the crystal's structure and ground state.", "The gap in r²SCAN+rVV10 is typically 20 to 30% too narrow, by our tests."], "values": {"has_imaginary_modes": false, "highest_frequency_cm-1": 311, "optical_frequencies_at_gamma_cm-1": [44, 49, 49, 53, 56, 62, 62, 63, 66, 67, 69, 69, 71, 76, 77, 77, 80, 82, 82, 82, 87, 94, 94, 103, 104, 106, 112, 115, 117, 120, 125, 136, 140, 141, 142, 147, 148, 159, 160, 165, 165, 174, 175, 175, 182, 185, 186, 186, 187, 188, 190, 200, 200, 201, 203, 204, 211, 211, 212, 216, 222, 228, 230, 230, 231, 231, 234, 235, 236, 237, 246, 250, 258, 260, 274, 275, 287, 299, 302, 303, 304], "highest_longitudinal_frequency_at_gamma_cm-1": 311, "frequencies_at_zone_boundary_cm-1": {"q = (0, 0, 1/2)": [25, 25, 30, 30, 47, 47, 56, 56, 61, 61, 64, 64, 64, 64, 69, 69, 71, 71, 78, 78, 82, 82, 89, 89, 96, 96, 107, 107, 111, 111, 115, 115, 122, 122, 139, 139, 143, 143, 147, 147, 160, 160, 165, 165, 174, 174, 178, 178, 184, 184, 186, 186, 200, 200, 202, 202, 204, 204, 206, 206, 212, 212, 224, 224, 230, 230, 231, 231, 233, 233, 238, 238, 251, 251, 256, 256, 271, 271, 292, 292, 300, 300, 307, 307], "q = (1/2, 0, 0)": [31, 31, 35, 35, 51, 51, 56, 56, 59, 59, 63, 63, 63, 63, 77, 77, 77, 77, 79, 79, 81, 81, 84, 84, 88, 88, 101, 101, 104, 104, 117, 117, 124, 124, 139, 139, 142, 142, 149, 149, 160, 160, 164, 164, 179, 179, 183, 183, 186, 186, 192, 192, 200, 200, 200, 200, 203, 203, 204, 204, 212, 212, 222, 222, 230, 230, 231, 231, 231, 231, 238, 238, 247, 247, 258, 258, 272, 272, 291, 291, 300, 300, 305, 305], "q = (1/2, 0, 1/2)": [40, 40, 41, 41, 44, 44, 46, 46, 60, 60, 71, 71, 72, 72, 75, 75, 78, 78, 79, 79, 80, 80, 80, 80, 86, 86, 87, 87, 112, 112, 120, 120, 126, 126, 137, 137, 142, 142, 150, 150, 160, 160, 164, 164, 180, 180, 181, 181, 186, 186, 191, 191, 197, 197, 200, 200, 203, 203, 204, 204, 212, 212, 222, 222, 230, 230, 231, 231, 233, 233, 237, 237, 252, 252, 253, 253, 272, 272, 291, 291, 303, 303, 303, 303], "q = (0, 1/2, 0)": [59, 59, 63, 63, 70, 70, 73, 73, 74, 74, 82, 82, 85, 85, 86, 86, 86, 86, 88, 88, 100, 100, 100, 100, 102, 102, 112, 112, 128, 128, 136, 136, 139, 139, 140, 140, 148, 148, 150, 150, 163, 163, 167, 167, 181, 181, 181, 181, 186, 186, 191, 191, 195, 195, 197, 197, 204, 204, 210, 210, 221, 221, 221, 221, 222, 222, 224, 224, 230, 230, 233, 233, 235, 235, 255, 255, 269, 269, 275, 275, 282, 282, 284, 284], "q = (0, 1/2, 1/2)": [60, 60, 63, 63, 72, 72, 73, 73, 74, 74, 80, 80, 83, 83, 85, 85, 86, 86, 92, 92, 97, 97, 99, 99, 99, 99, 115, 115, 130, 130, 134, 134, 138, 138, 142, 142, 148, 148, 150, 150, 164, 164, 167, 167, 181, 181, 181, 181, 186, 186, 192, 192, 195, 195, 201, 201, 202, 202, 208, 208, 219, 219, 220, 220, 226, 226, 226, 226, 228, 228, 234, 234, 234, 234, 255, 255, 268, 268, 276, 276, 278, 278, 286, 286], "q = (1/2, 1/2, 0)": [60, 60, 60, 60, 71, 71, 71, 71, 78, 78, 78, 78, 85, 85, 85, 85, 90, 90, 90, 90, 100, 100, 100, 100, 104, 104, 104, 104, 132, 132, 132, 132, 142, 142, 142, 142, 149, 149, 149, 149, 170, 170, 170, 170, 179, 179, 179, 179, 183, 183, 183, 183, 196, 196, 196, 196, 208, 208, 208, 208, 222, 222, 222, 222, 224, 224, 224, 224, 233, 233, 233, 233, 240, 240, 240, 240, 277, 277, 277, 277, 280, 280, 280, 280], "q = (1/2, 1/2, 1/2)": [61, 61, 61, 61, 72, 72, 72, 72, 79, 79, 79, 79, 86, 86, 86, 86, 88, 88, 88, 88, 97, 97, 97, 97, 107, 107, 107, 107, 133, 133, 133, 133, 141, 141, 141, 141, 149, 149, 149, 149, 170, 170, 170, 170, 180, 180, 180, 180, 183, 183, 183, 183, 198, 198, 198, 198, 206, 206, 206, 206, 222, 222, 222, 222, 225, 225, 225, 225, 233, 233, 233, 233, 240, 240, 240, 240, 275, 275, 275, 275, 281, 281, 281, 281]}, "dispersion_cm-1": {"(ζ, 0, 0)": {"ζ = 0": [0, 0, 0, 44, 49, 51, 53, 56, 62, 62, 63, 66, 67, 69, 69, 71, 76, 77, 77, 80, 82, 82, 83, 87, 94, 94, 103, 104, 109, 112, 115, 117, 123, 125, 135, 141, 142, 143, 147, 148, 159, 160, 165, 165, 174, 175, 182, 185, 186, 186, 187, 188, 190, 200, 200, 200, 203, 204, 211, 211, 212, 216, 216, 222, 229, 230, 230, 231, 231, 234, 236, 237, 246, 250, 258, 260, 273, 274, 287, 296, 302, 302, 303, 304], "ζ = 1/4*": [16, 18, 28, 44, 50, 51, 51, 55, 58, 60, 64, 67, 67, 67, 73, 75, 77, 78, 79, 79, 80, 82, 82, 84, 92, 96, 97, 99, 108, 113, 116, 118, 121, 124, 137, 141, 141, 145, 146, 149, 160, 160, 164, 165, 176, 178, 182, 184, 186, 187, 187, 193, 194, 198, 200, 200, 204, 204, 208, 210, 211, 212, 219, 223, 230, 230, 231, 231, 231, 234, 235, 239, 246, 249, 258, 259, 272, 273, 288, 294, 301, 301, 304, 306], "ζ = 1/2": [31, 31, 35, 35, 51, 51, 56, 56, 59, 59, 63, 63, 63, 63, 77, 77, 77, 77, 79, 79, 81, 81, 84, 84, 88, 88, 101, 101, 104, 104, 117, 117, 124, 124, 139, 139, 142, 142, 149, 149, 160, 160, 164, 164, 179, 179, 183, 183, 186, 186, 192, 192, 200, 200, 200, 200, 203, 203, 204, 204, 212, 212, 222, 222, 230, 230, 231, 231, 231, 231, 238, 238, 247, 247, 258, 258, 272, 272, 291, 291, 300, 300, 305, 305]}, "(0, ζ, 0)": {"ζ = 0": [0, 0, 0, 44, 49, 49, 53, 56, 62, 62, 63, 66, 67, 69, 69, 71, 76, 77, 77, 80, 82, 82, 83, 87, 94, 94, 103, 104, 106, 112, 115, 117, 120, 125, 135, 141, 141, 142, 147, 148, 159, 165, 165, 168, 174, 175, 175, 182, 185, 186, 187, 188, 190, 198, 200, 200, 201, 204, 211, 211, 212, 216, 222, 228, 229, 230, 230, 231, 234, 235, 236, 237, 246, 250, 258, 260, 274, 275, 287, 299, 302, 303, 304, 304], "ζ = 1/4*": [48, 50, 53, 58, 58, 64, 66, 68, 69, 69, 73, 74, 79, 80, 83, 86, 87, 88, 90, 91, 98, 98, 100, 102, 106, 108, 109, 114, 116, 118, 121, 123, 124, 128, 128, 136, 140, 141, 142, 144, 161, 164, 167, 168, 178, 181, 182, 185, 187, 187, 190, 191, 196, 198, 198, 199, 207, 207, 209, 213, 216, 218, 221, 223, 225, 226, 227, 231, 234, 235, 238, 238, 242, 244, 246, 251, 266, 273, 281, 282, 285, 288, 290, 295], "ζ = 1/2": [59, 59, 63, 63, 70, 70, 73, 73, 74, 74, 82, 82, 85, 85, 86, 86, 86, 86, 88, 88, 100, 100, 100, 100, 102, 102, 112, 112, 128, 128, 136, 136, 139, 139, 140, 140, 148, 148, 150, 150, 163, 163, 167, 167, 181, 181, 181, 181, 186, 186, 191, 191, 195, 195, 197, 197, 204, 204, 210, 210, 221, 221, 221, 221, 222, 222, 224, 224, 230, 230, 233, 233, 235, 235, 255, 255, 269, 269, 275, 275, 282, 282, 284, 284]}, "(0, 0, ζ)": {"ζ = 0": [0, 0, 0, 44, 49, 49, 53, 56, 62, 62, 63, 66, 67, 69, 69, 71, 76, 77, 77, 80, 82, 82, 83, 87, 94, 96, 104, 106, 107, 112, 115, 117, 120, 125, 135, 141, 141, 142, 147, 148, 159, 160, 165, 165, 174, 175, 176, 182, 185, 186, 186, 187, 190, 200, 200, 201, 203, 204, 209, 211, 212, 216, 222, 229, 230, 230, 231, 231, 231, 234, 235, 237, 246, 250, 258, 260, 268, 275, 287, 297, 299, 302, 303, 311], "ζ = 1/4*": [13, 16, 24, 37, 43, 51, 55, 60, 62, 62, 63, 65, 66, 66, 68, 70, 72, 75, 77, 78, 82, 82, 83, 87, 96, 101, 101, 106, 111, 112, 115, 117, 119, 124, 138, 139, 141, 144, 147, 147, 159, 160, 165, 165, 174, 175, 177, 180, 184, 185, 186, 187, 195, 200, 200, 203, 203, 204, 208, 211, 212, 212, 223, 227, 230, 230, 231, 231, 232, 234, 235, 238, 248, 251, 255, 260, 268, 274, 289, 296, 300, 301, 304, 310], "ζ = 1/2": [25, 25, 30, 30, 47, 47, 56, 56, 61, 61, 64, 64, 64, 64, 69, 69, 71, 71, 78, 78, 82, 82, 89, 89, 96, 96, 107, 107, 111, 111, 115, 115, 122, 122, 139, 139, 143, 143, 147, 147, 160, 160, 165, 165, 174, 174, 178, 178, 184, 184, 186, 186, 200, 200, 202, 202, 204, 204, 206, 206, 212, 212, 224, 224, 230, 230, 231, 231, 233, 233, 238, 238, 251, 251, 256, 256, 271, 271, 292, 292, 300, 300, 307, 307]}}, "density_of_states": {"bin_width_cm-1": 20, "percent_of_modes": [0, 1, 5, 11, 12, 7, 7, 5, 7, 11, 8, 13, 4, 4, 5, 1]}, "mean_frequency_cm-1": 161, "mean_frequency_by_element_cm-1": {"Ba": 89, "La": 112, "S": 204}, "debye_temperature_of_the_mean_frequency_K": 309, "widest_gap_cm-1": 9, "branch_groups": [{"branches": 40, "range_cm-1": [0, 150], "kinetic_energy_percent": {"La": 51, "Ba": 29, "S": 20}}, {"branches": 44, "range_cm-1": [159, 311], "kinetic_energy_percent": {"S": 91}}], "zero_point_energy_meV_per_atom": 29.9, "vibrational_free_energy_meV_per_atom": {"50 K": 29, "100 K": 25, "200 K": 5, "298 K": -26, "600 K": -165, "1000 K": -409}, "vibrational_entropy_J_per_K_mol_atoms": {"50 K": 4.1, "100 K": 12.4, "200 K": 25.9, "298 K": 35.0, "600 K": 51.9, "1000 K": 64.5}, "isochoric_heat_capacity_J_per_K_mol_atoms": {"50 K": 7.9, "100 K": 16.2, "200 K": 22.0, "298 K": 23.5, "600 K": 24.6, "1000 K": 24.8}, "isochoric_specific_heat_at_298_K_J_per_g_K": 0.303, "mean_on_site_force_constant_N_per_m": {"Ba": 72, "La": 127, "S": 84}, "rms_displacement_along_one_axis_at_298_K_Å": {"Ba": 0.097, "La": 0.09, "S": 0.099}, "rms_displacement_along_one_axis_at_0_K_Å": {"Ba": 0.039, "La": 0.037, "S": 0.054}, "rms_displacement_by_axis_at_298_K_Å": {"Ba": {"a": 0.099, "b": 0.093, "c": 0.099}, "La": {"a": 0.093, "b": 0.081, "c": 0.095}, "S": {"a": 0.102, "b": 0.094, "c": 0.099}}}, "structure": {"cell": {"a": 11.976, "b": 4.318, "c": 14.998}, "sites": [["Ba", "4c", 0.236, 0.25, 0.1559], ["La", "4c", 0.3951, 0.25, 0.3995], ["La", "4c", 0.4379, 0.25, 0.8888], ["S", "4c", -0.0037, 0.25, 0.2815], ["S", "4c", 0.1503, 0.25, 0.5085], ["S", "4c", 0.2253, 0.25, 0.8116], ["S", "4c", 0.4406, 0.25, 0.5855]], "relaxed_in": "r²SCAN+rVV10", "starting_structure": "a calculated one from the Alexandria database"}, "ground_state": {"method": "r²SCAN+rVV10", "program": "dft", "energy_above_hull_meV_per_atom": 0, "magnetic_order": "none"}, "notes_on_the_results": {"notes": ["The zone's boundary is listed only where a wave doubles the cell. The softest mode there has 51% of its kinetic energy on La, 27% on Ba and 22% on S, and moves the atoms mostly along a."]}, "run_times": {"this_property": ["r²SCAN+rVV10 single point, 115 runs: from 22 s (28 atoms, 48 k-points) to 92 s (56 atoms, 24 k-points) on 16 vCPUs (AMD EPYC), summing to 1.8 h.", "r²SCAN DFPT permittivity and Born charges with their ground state (28 atoms, 20 k-points, further k-points of its own for the field's response): 55 s on 16 vCPUs (AMD EPYC).", "phonopy, phonon spectrum and thermal properties from given force constants (28 atoms): 4 s on 4 vCPUs (AMD EPYC).", "phonopy, phonon density of states from given force constants (28 atoms): 2 s on 4 vCPUs (AMD EPYC).", "phonopy, phonon dispersion from given force constants (28 atoms): 1 s on 4 vCPUs (AMD EPYC).", "Together these used 29 vCPU-hours."]}}